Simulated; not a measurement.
{"formula": "La2RhPt7P", "space_group": "Amm2", "property": "Bader charges", "method": {"name": "r²SCAN, with Bader's analysis of the density", "program": "our DFT code", "known_error": "In our tests on over 100 crystals, our DFT code's and VASP's mean charges of an element differed by 0.01 e in the median, and by about 0.3 e at most, in perchlorates, where our DFT code's match a calculation with all the electrons."}, "notes": ["Sites are numbered by element in the order of the structure's list, and are given only where an element's atoms differ by 0.05 e or more.", "A Bader charge is not an oxidation state: in a salt it's usually smaller, and in an alloy it also counts how the atoms share the space.", "Our own script averages the atoms' charges, and gives any maximum of the density on a bond between two like atoms of a non-metal or metalloid to those atoms.", "Electrons between the atoms, as in an electride, count as an atom's unless the density has a maximum there.", "The values leave out spin–orbit coupling."], "structure": {"cell": {"a": 4.273, "b": 17.524, "c": 5.416}, "sites": [["La", "4d", 0, 0.1208, 0], ["Rh", "2b", 0.5, 0, 0.1283], ["Pt", "2a", 0, 0, 0.4979], ["Pt", "4d", 0, 0.2006, 0.4969], ["Pt", "4e", 0.5, 0.1091, 0.4979], ["Pt", "4e", 0.5, 0.2481, 0.2414], ["P", "2b", 0.5, 0, 0.725]], "relaxed_in": "r²SCAN", "starting_structure": "a calculated one, made by putting other elements into a structure from the Materials Project or the Crystallography Open Database and relaxing it with the learned potential PET-OMat"}, "values": {"mean_charges_e": {"La": 1.74, "Rh": -0.59, "Pt": -0.43, "P": 0.1}, "charges_of_unlike_sites_e": {"Pt1": -0.44, "Pt2": -0.44, "Pt3": -0.45, "Pt4": -0.38}, "mean_basin_volumes_Å3": {"La": 19.8, "Rh": 19.6, "Pt": 18.6, "P": 13.4}}, "ground_state": {"method": "r²SCAN", "program": "our DFT code", "energy_above_hull_meV_per_atom": 19, "magnetic_order": "none"}, "run_times": {"this_property": ["Our DFT code, r²SCAN single point with Bader charges (11 atoms, 432 k-points): 64 s on 4 vCPUs (AMD EPYC)."]}}